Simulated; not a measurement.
{"material": "amorphous Al₀.₆Sc₀.₄O₁.₅ on GaN", "family": "amorphous insulators on GaN and silicon carbide", "design": {"channel": "GaN", "host": "Al", "guest": "Sc", "share": 0.4, "nitrogen": 0}, "what": "one periodic stack of amorphous Al₀.₆Sc₀.₄O₁.₅ and GaN(0001), with two interfaces", "formula": "Al30Ga120Sc20H18N120O84", "method": "Quenched from the melt with the learned potential PET-MAD, and partly relaxed in r²SCAN with the channel's inner planes held. The barriers use this stack's line-up, HSE06 edges for the channel, and dielectric-dependent PBE0 edges for the vibrating glass. The channel is two mirrored halves, whose backs are capped with hydrogen and face each other across a gap.", "check_against_measurements": {"summary": "Barriers for holes were compared with 18 photoemission values from three groups, mostly of simple oxides on GaN. A change of insulator within one group's values was 0.63 eV off, against 1.03 eV for predicting no change, but among the metal oxides alone it was hardly better than predicting no change. Barriers for electrons failed the same check (1.6 eV off, no better than no change), and oxynitrides, the interface's own dipole and the other properties are unchecked.", "properties": {"barrier for holes": {"bar": "missed, with an error in a change of 0.63 eV, where 0.5 was allowed and predicting no change gives 1.03", "least_change_taken_as_resolved": "0.65 eV"}}, "failed": {"barrier for electrons": "an error in a change of 1.63 eV, against a bar of 0.50 and 1.60 for predicting no change"}}, "known_limit": "Against 12 measured cases on GaN and SiC, ten of this method's conduction edges were within about 0.8 eV, as often high as low. MgO's was about 3 eV too low, and that of an oxide of Al and Ti 1.5 eV too high. So a change in the barrier for electrons between insulators was no better than predicting none.", "caveats": ["By our own rule, a cell is partly crystallised if its cations' strongest Bragg peak is over half a perfect crystal's. Glassy ones have 0.15 to 0.4 of it, and some lie between.", "The hybrid's gaps of these glasses can miss those of real films by about 2 eV either way. Silica's is 9.9 eV against a measured 8.9 (Afanas'ev and Stesmans, 2000), and MgO's barriers on GaN are 2.3 eV for holes and 0.1 for electrons, against a measured 1.2 and 2.8 (Supardan and colleagues, 2019)."], "against_photoemission": "This very pair wasn't compared. In the check's Al₂O₃ on GaN, the insulator's conduction edge over the channel's valence edge is 0.13 eV above the median of 3 series of measurements (whose values span 0.8 eV), and the barrier for holes is within 0.1 eV of the median of 2 series of measurements (whose values span 0.8 eV). In the check's Al₀.₆₄Ti₀.₃₆O₁.₆₈ on GaN, the insulator's conduction edge over the channel's valence edge is 1.55 eV above one group's measured value, and the barrier for holes is 0.66 eV above one group's measured value. This design may miss by another amount.", "quench_ps": 13.8, "partly_crystallised": false, "strongest_bragg_peak_of_the_cations": 0.259, "barriers_ev": {"electrons": 1.938, "holes": 1.425}, "r2scan_gap_at_one_k_point_ev": 2.35, "largest_force_left_ev_angstrom": 0.081, "structure_from_learned_potential": {"lattice_angstrom": [[9.567, 5.524, 0.0], [-9.567, 5.524, 0.0], [0.0, 0.0, 46.32]], "sites_fractional": [["Ga", 0.0046, 0.507, 0.6034], ["Ga", 0.1768, 0.8351, 0.604], ["Ga", 0.0106, 0.0064, 0.6063], ["Ga", 0.1814, 0.3378, 0.6056], ["Ga", 0.3367, 0.6605, 0.6075], ["Ga", 0.3418, 0.1748, 0.6048], ["Ga", 0.5126, 0.5109, 0.6093], ["Ga", 0.6763, 0.8436, 0.6066], ["Ga", 0.5058, 0.0085, 0.6037], ["Ga", 0.6771, 0.3441, 0.6049], ["Ga", 0.8408, 0.6719, 0.6056], ["Ga", 0.8465, 0.1762, 0.6037], ["N", 0.1752, 0.6683, 0.591], ["N", 0.3396, 0.0065, 0.5913], ["N", 0.174, 0.169, 0.5912], ["N", 0.3454, 0.5029, 0.5918], ["N", 0.5025, 0.8358, 0.5937], ["N", 0.5083, 0.3421, 0.5923], ["N", 0.6762, 0.6774, 0.5927], ["N", 0.8451, 0.0081, 0.5917], ["N", 0.6772, 0.1751, 0.5911], ["N", 0.8384, 0.5065, 0.5901], ["N", 0.0089, 0.8388, 0.5921], ["N", 0.0137, 0.3413, 0.5921], ["Ga", 0.1684, 0.6667, 0.5493], ["Ga", 0.3338, 0.001, 0.5492], ["Ga", 0.1671, 0.1666, 0.5495], ["Ga", 0.3355, 0.5005, 0.5501], ["Ga", 0.4998, 0.8326, 0.5505], ["Ga", 0.501, 0.3355, 0.5501], ["Ga", 0.6672, 0.6675, 0.5505], ["Ga", 0.8349, 0.0004, 0.5497], ["Ga", 0.6681, 0.1683, 0.5492], ["Ga", 0.8334, 0.5008, 0.5489], ["Ga", 0.0006, 0.834, 0.5499], ["Ga", 0.0025, 0.3345, 0.5496], ["N", 0.0, 0.5, 0.5358], ["N", 0.1667, 0.8333, 0.5358], ["N", 0.0, 0.0, 0.5358], ["N", 0.1667, 0.3333, 0.5358], ["N", 0.3333, 0.6667, 0.5358], ["N", 0.3333, 0.1667, 0.5358], ["N", 0.5, 0.5, 0.5358], ["N", 0.6667, 0.8333, 0.5358], ["N", 0.5, 0.0, 0.5358], ["N", 0.6667, 0.3333, 0.5358], ["N", 0.8333, 0.6667, 0.5358], ["N", 0.8333, 0.1667, 0.5358], ["Ga", 0.0, 0.5, 0.4936], ["Ga", 0.1667, 0.8333, 0.4936], ["Ga", 0.0, 0.0, 0.4936], ["Ga", 0.1667, 0.3333, 0.4936], ["Ga", 0.3333, 0.6667, 0.4936], ["Ga", 0.3333, 0.1667, 0.4936], ["Ga", 0.5, 0.5, 0.4936], ["Ga", 0.6667, 0.8333, 0.4936], ["Ga", 0.5, 0.0, 0.4936], ["Ga", 0.6667, 0.3333, 0.4936], ["Ga", 0.8333, 0.6667, 0.4936], ["Ga", 0.8333, 0.1667, 0.4936], ["N", 0.1667, 0.6667, 0.4798], ["N", 0.3333, 1.0, 0.4798], ["N", 0.1667, 0.1667, 0.4798], ["N", 0.3333, 0.5, 0.4798], ["N", 0.5, 0.8333, 0.4798], ["N", 0.5, 0.3333, 0.4798], ["N", 0.6667, 0.6667, 0.4798], ["N", 0.8333, 1.0, 0.4798], ["N", 0.6667, 0.1667, 0.4798], ["N", 0.8333, 0.5, 0.4798], ["N", 0.0, 0.8333, 0.4798], ["N", 1.0, 0.3333, 0.4798], ["Ga", 0.1667, 0.6667, 0.4375], ["Ga", 0.3333, 1.0, 0.4375], ["Ga", 0.1667, 0.1667, 0.4375], ["Ga", 0.3333, 0.5, 0.4375], ["Ga", 0.5, 0.8333, 0.4375], ["Ga", 0.5, 0.3333, 0.4375], ["Ga", 0.6667, 0.6667, 0.4375], ["Ga", 0.8333, 1.0, 0.4375], ["Ga", 0.6667, 0.1667, 0.4375], ["Ga", 0.8333, 0.5, 0.4375], ["Ga", 0.0, 0.8333, 0.4375], ["Ga", 1.0, 0.3333, 0.4375], ["N", 0.0, 0.5, 0.4237], ["N", 0.1667, 0.8333, 0.4237], ["N", 0.0, 0.0, 0.4237], ["N", 0.1667, 0.3333, 0.4237], ["N", 0.3333, 0.6667, 0.4237], ["N", 0.3333, 0.1667, 0.4237], ["N", 0.5, 0.5, 0.4237], ["N", 0.6667, 0.8333, 0.4237], ["N", 0.5, 0.0, 0.4237], ["N", 0.6667, 0.3333, 0.4237], ["N", 0.8333, 0.6667, 0.4237], ["N", 0.8333, 0.1667, 0.4237], ["Ga", 0.0, 0.5, 0.3815], ["Ga", 0.1667, 0.8333, 0.3815], ["Ga", 0.0, 0.0, 0.3815], ["Ga", 0.1667, 0.3333, 0.3815], ["Ga", 0.3333, 0.6667, 0.3815], ["Ga", 0.3333, 0.1667, 0.3815], ["Ga", 0.5, 0.5, 0.3815], ["Ga", 0.6667, 0.8333, 0.3815], ["Ga", 0.5, 0.0, 0.3815], ["Ga", 0.6667, 0.3333, 0.3815], ["Ga", 0.8333, 0.6667, 0.3815], ["Ga", 0.8333, 0.1667, 0.3815], ["N", 0.1667, 0.6667, 0.3676], ["N", 0.3333, 1.0, 0.3676], ["N", 0.1667, 0.1667, 0.3676], ["N", 0.3333, 0.5, 0.3676], ["N", 0.5, 0.8333, 0.3676], ["N", 0.5, 0.3333, 0.3676], ["N", 0.6667, 0.6667, 0.3676], ["N", 0.8333, 1.0, 0.3676], ["N", 0.6667, 0.1667, 0.3676], ["N", 0.8333, 0.5, 0.3676], ["N", 0.0, 0.8333, 0.3676], ["N", 1.0, 0.3333, 0.3676], ["H", 0.3333, 1.0, 0.3456], ["H", 0.1667, 0.1667, 0.3456], ["H", 0.3333, 0.5, 0.3456], ["H", 0.5, 0.8333, 0.3456], ["H", 0.6667, 0.6667, 0.3456], ["H", 0.6667, 0.1667, 0.3456], ["H", 0.8333, 0.5, 0.3456], ["H", 0.0, 0.8333, 0.3456], ["H", 1.0, 0.3333, 0.3456], ["Ga", 0.9968, 0.4957, 0.999], ["Ga", 0.1601, 0.8297, 0.0008], ["Ga", 0.9936, 0.9916, 0.0026], ["Ga", 0.1609, 0.3245, 0.0013], ["Ga", 0.3281, 0.6581, 0.9982], ["Ga", 0.3307, 0.1584, 0.0013], ["Ga", 0.4945, 0.4917, 0.0002], ["Ga", 0.6641, 0.8293, 0.9992], ["Ga", 0.4955, 0.9959, 0.9996], ["Ga", 0.663, 0.3328, 0.0001], ["Ga", 0.8276, 0.6593, 0.0033], ["Ga", 0.827, 0.1609, 0.9974], ["N", 0.1647, 0.6624, 0.0129], ["N", 0.3292, 0.9923, 0.0145], ["N", 0.1629, 0.16, 0.0147], ["N", 0.3285, 0.494, 0.0136], ["N", 0.4943, 0.8265, 0.0125], ["N", 0.4949, 0.3273, 0.0143], ["N", 0.6592, 0.6606, 0.0138], ["N", 0.8287, 0.9963, 0.0138], ["N", 0.6622, 0.1649, 0.0131], ["N", 0.8317, 0.494, 0.0149], ["N", 0.9943, 0.8269, 0.0158], ["N", 0.9951, 0.3278, 0.0125], ["Ga", 0.1667, 0.6659, 0.0555], ["Ga", 0.3332, 0.9989, 0.0563], ["Ga", 0.1666, 0.166, 0.0566], ["Ga", 0.333, 0.4999, 0.0559], ["Ga", 0.499, 0.8322, 0.0552], ["Ga", 0.4999, 0.3328, 0.0563], ["Ga", 0.6654, 0.6663, 0.0561], ["Ga", 0.8324, 1.0, 0.0559], ["Ga", 0.6665, 0.1667, 0.0554], ["Ga", 0.8335, 0.4988, 0.0565], ["Ga", 0.9999, 0.8328, 0.0571], ["Ga", 0.9986, 0.3324, 0.0554], ["N", 0.0, 0.5, 0.0699], ["N", 0.1667, 0.8333, 0.0699], ["N", 0.0, 0.0, 0.0699], ["N", 0.1667, 0.3333, 0.0699], ["N", 0.3333, 0.6667, 0.0699], ["N", 0.3333, 0.1667, 0.0699], ["N", 0.5, 0.5, 0.0699], ["N", 0.6667, 0.8333, 0.0699], ["N", 0.5, 0.0, 0.0699], ["N", 0.6667, 0.3333, 0.0699], ["N", 0.8333, 0.6667, 0.0699], ["N", 0.8333, 0.1667, 0.0699], ["Ga", 0.0, 0.5, 0.1121], ["Ga", 0.1667, 0.8333, 0.1121], ["Ga", 0.0, 0.0, 0.1121], ["Ga", 0.1667, 0.3333, 0.1121], ["Ga", 0.3333, 0.6667, 0.1121], ["Ga", 0.3333, 0.1667, 0.1121], ["Ga", 0.5, 0.5, 0.1121], ["Ga", 0.6667, 0.8333, 0.1121], ["Ga", 0.5, 0.0, 0.1121], ["Ga", 0.6667, 0.3333, 0.1121], ["Ga", 0.8333, 0.6667, 0.1121], ["Ga", 0.8333, 0.1667, 0.1121], ["N", 0.1667, 0.6667, 0.126], ["N", 0.3333, 1.0, 0.126], ["N", 0.1667, 0.1667, 0.126], ["N", 0.3333, 0.5, 0.126], ["N", 0.5, 0.8333, 0.126], ["N", 0.5, 0.3333, 0.126], ["N", 0.6667, 0.6667, 0.126], ["N", 0.8333, 1.0, 0.126], ["N", 0.6667, 0.1667, 0.126], ["N", 0.8333, 0.5, 0.126], ["N", 0.0, 0.8333, 0.126], ["N", 1.0, 0.3333, 0.126], ["Ga", 0.1667, 0.6667, 0.1682], ["Ga", 0.3333, 1.0, 0.1682], ["Ga", 0.1667, 0.1667, 0.1682], ["Ga", 0.3333, 0.5, 0.1682], ["Ga", 0.5, 0.8333, 0.1682], ["Ga", 0.5, 0.3333, 0.1682], ["Ga", 0.6667, 0.6667, 0.1682], ["Ga", 0.8333, 1.0, 0.1682], ["Ga", 0.6667, 0.1667, 0.1682], ["Ga", 0.8333, 0.5, 0.1682], ["Ga", 0.0, 0.8333, 0.1682], ["Ga", 1.0, 0.3333, 0.1682], ["N", 0.0, 0.5, 0.182], ["N", 0.1667, 0.8333, 0.182], ["N", 0.0, 0.0, 0.182], ["N", 0.1667, 0.3333, 0.182], ["N", 0.3333, 0.6667, 0.182], ["N", 0.3333, 0.1667, 0.182], ["N", 0.5, 0.5, 0.182], ["N", 0.6667, 0.8333, 0.182], ["N", 0.5, 0.0, 0.182], ["N", 0.6667, 0.3333, 0.182], ["N", 0.8333, 0.6667, 0.182], ["N", 0.8333, 0.1667, 0.182], ["Ga", 0.0, 0.5, 0.2243], ["Ga", 0.1667, 0.8333, 0.2243], ["Ga", 0.0, 0.0, 0.2243], ["Ga", 0.1667, 0.3333, 0.2243], ["Ga", 0.3333, 0.6667, 0.2243], ["Ga", 0.3333, 0.1667, 0.2243], ["Ga", 0.5, 0.5, 0.2243], ["Ga", 0.6667, 0.8333, 0.2243], ["Ga", 0.5, 0.0, 0.2243], ["Ga", 0.6667, 0.3333, 0.2243], ["Ga", 0.8333, 0.6667, 0.2243], ["Ga", 0.8333, 0.1667, 0.2243], ["N", 0.1667, 0.6667, 0.2381], ["N", 0.3333, 1.0, 0.2381], ["N", 0.1667, 0.1667, 0.2381], ["N", 0.3333, 0.5, 0.2381], ["N", 0.5, 0.8333, 0.2381], ["N", 0.5, 0.3333, 0.2381], ["N", 0.6667, 0.6667, 0.2381], ["N", 0.8333, 1.0, 0.2381], ["N", 0.6667, 0.1667, 0.2381], ["N", 0.8333, 0.5, 0.2381], ["N", 0.0, 0.8333, 0.2381], ["N", 1.0, 0.3333, 0.2381], ["H", 0.3333, 1.0, 0.2601], ["H", 0.1667, 0.1667, 0.2601], ["H", 0.3333, 0.5, 0.2601], ["H", 0.5, 0.8333, 0.2601], ["H", 0.6667, 0.6667, 0.2601], ["H", 0.6667, 0.1667, 0.2601], ["H", 0.8333, 0.5, 0.2601], ["H", 0.0, 0.8333, 0.2601], ["H", 1.0, 0.3333, 0.2601], ["O", 0.2298, 0.2972, 0.803], ["O", 0.6715, 0.3886, 0.9617], ["O", 0.535, 0.9868, 0.7378], ["O", 0.7537, 0.1253, 0.7801], ["O", 0.2432, 0.7518, 0.7952], ["O", 0.0387, 0.0103, 0.6467], ["O", 0.5422, 0.4325, 0.8106], ["Al", 0.6774, 0.046, 0.6559], ["Al", 0.3971, 0.4384, 0.7966], ["O", 0.9184, 0.2884, 0.7374], ["Al", 0.5144, 0.8291, 0.7147], ["O", 0.661, 0.8366, 0.9598], ["Al", 0.1619, 0.1388, 0.9499], ["O", 0.014, 0.6178, 0.7476], ["O", 0.528, 0.1765, 0.6955], ["O", 0.8393, 0.3731, 0.6898], ["Al", 0.9038, 0.2118, 0.8552], ["O", 0.0992, 0.1555, 0.7542], ["O", 0.2733, 0.0068, 0.7455], ["Sc", 0.8854, 0.6781, 0.7242], ["Al", 0.2625, 0.0666, 0.8465], ["Al", 0.521, 0.208, 0.6589], ["Al", 0.9461, 0.356, 0.6633], ["Al", 0.8261, 0.3153, 0.7754], ["O", 0.7026, 0.9098, 0.6441], ["Sc", 0.2852, 0.9571, 0.7849], ["O", 0.0675, 0.6442, 0.8555], ["Sc", 0.0362, 0.8305, 0.6652], ["O", 0.7067, 0.3223, 0.7483], ["O", 0.7373, 0.3756, 0.8001], ["O", 0.5375, 0.0638, 0.6431], ["O", 0.9503, 0.0866, 0.7087], ["O", 0.3645, 0.8198, 0.6949], ["O", 0.7169, 0.5547, 0.6942], ["Al", 0.0436, 0.4933, 0.8736], ["Sc", 0.6501, 0.0091, 0.9362], ["Al", 0.6975, 0.2874, 0.8893], ["Sc", 0.1301, 0.3984, 0.8124], ["Al", 0.5752, 0.0041, 0.7746], ["O", 0.4393, 0.7034, 0.7417], ["O", 0.9157, 0.0958, 0.8779], ["O", 0.6263, 0.5879, 0.9164], ["Sc", 0.0859, 0.0111, 0.7247], ["O", 0.3765, 0.7384, 0.8517], ["O", 0.2967, 0.2233, 0.8605], ["Al", 0.9727, 0.8106, 0.946], ["Al", 0.3075, 0.2748, 0.8957], ["O", 0.1607, 0.1284, 0.9125], ["Al", 0.3729, 0.5275, 0.7357], ["O", 0.4662, 0.47, 0.96], ["O", 0.2937, 0.609, 0.9576], ["O", 0.4088, 0.513, 0.698], ["O", 0.0022, 0.4499, 0.7901], ["Al", 0.8437, 0.5157, 0.9445], ["Sc", 0.2055, 0.6808, 0.6689], ["Al", 0.1972, 0.1517, 0.6652], ["O", 0.1982, 0.2552, 0.6958], ["O", 0.017, 0.983, 0.9627], ["O", 0.969, 0.6724, 0.9192], ["O", 0.3848, 0.0039, 0.8491], ["Sc", 0.1636, 0.6851, 0.9361], ["O", 0.3131, 0.1358, 0.9617], ["O", 0.8713, 0.3367, 0.8777], ["O", 0.6842, 0.0285, 0.6927], ["Sc", 0.0727, 0.1054, 0.7945], ["O", 0.7507, 0.6282, 0.761], ["Al", 0.5578, 0.1018, 0.8348], ["O", 0.3449, 0.5616, 0.8067], ["O", 0.737, 0.4357, 0.9115], ["O", 0.8622, 0.6705, 0.6449], ["Sc", 0.0319, 0.4836, 0.722], ["O", 0.8345, 0.6612, 0.9635], ["Al", 0.5832, 0.5979, 0.683], ["O", 0.7819, 0.5496, 0.8527], ["O", 0.1878, 0.5988, 0.8981], ["Sc", 0.9636, 0.7378, 0.842], ["Sc", 0.7102, 0.202, 0.7165], ["Al", 0.6687, 0.4121, 0.8308], ["O", 0.0838, 0.3855, 0.8529], ["O", 0.5617, 0.8752, 0.7999], ["O", 0.1943, 0.0296, 0.8105], ["O", 0.8006, 0.1408, 0.9589], ["O", 0.9845, 0.8584, 0.7518], ["O", 0.0122, 0.6508, 0.6904], ["Al", 0.0589, 0.632, 0.7844], ["Sc", 0.8149, 0.9337, 0.6849], ["O", 0.7155, 0.0931, 0.8387], ["Sc", 0.392, 0.6449, 0.8883], ["O", 0.8451, 0.1942, 0.6451], ["O", 0.2037, 0.0102, 0.6886], ["O", 0.9556, 0.1748, 0.8178], ["O", 0.9244, 0.8415, 0.6981], ["Al", 0.312, 0.4637, 0.9456], ["O", 0.3588, 0.1834, 0.6457], ["O", 0.6715, 0.3604, 0.6456], ["O", 0.3254, 0.4423, 0.9074], ["O", 0.4904, 0.9983, 0.9596], ["O", 0.5576, 0.7936, 0.908], ["O", 0.1276, 0.9166, 0.8644], ["O", 0.1081, 0.4428, 0.6827], ["O", 0.6296, 0.769, 0.6975], ["O", 0.9882, 0.5097, 0.9589], ["Al", 0.7756, 0.0237, 0.809], ["O", 0.1772, 0.3028, 0.9607], ["O", 0.2953, 0.8753, 0.9119], ["O", 0.1851, 0.436, 0.7361], ["O", 0.8537, 0.9164, 0.798], ["O", 0.1314, 0.8188, 0.9613], ["O", 0.6024, 0.1295, 0.9089], ["O", 0.6119, 0.2639, 0.854], ["Al", 0.6723, 0.757, 0.9284], ["Sc", 0.9822, 0.9757, 0.8871], ["Sc", 0.3658, 0.9965, 0.7101], ["Al", 0.8691, 0.7806, 0.7801], ["Al", 0.2601, 0.4228, 0.6746], ["Sc", 0.6247, 0.4295, 0.7686], ["O", 0.8584, 0.835, 0.9198], ["O", 0.4501, 0.2759, 0.9141], ["Al", 0.0683, 0.2497, 0.7269], ["Sc", 0.7971, 0.638, 0.8923], ["O", 0.4439, 0.4492, 0.7596], ["O", 0.2002, 0.307, 0.6442], ["Sc", 0.41, 0.071, 0.9294], ["O", 0.9692, 0.4965, 0.6424], ["O", 0.4901, 0.0718, 0.7968], ["O", 0.9693, 0.7171, 0.7997], ["O", 0.5337, 0.5432, 0.6474], ["Al", 0.8178, 0.5142, 0.6674], ["Al", 0.3918, 0.7373, 0.8124], ["O", 0.1898, 0.8168, 0.6434], ["Al", 0.5687, 0.422, 0.9348], ["O", 0.8551, 0.8007, 0.8646], ["O", 0.299, 0.6035, 0.6457], ["Sc", 0.2522, 0.8171, 0.871]]}, "structure_after_r2scan": {"lattice_angstrom": [[9.567, 5.524, 0.0], [-9.567, 5.524, 0.0], [0.0, 0.0, 46.32]], "sites_fractional": [["Ga", 0.0052, 0.507, 0.6033], ["Ga", 0.1719, 0.8337, 0.6044], ["Ga", 0.0084, 0.0047, 0.6055], ["Ga", 0.1799, 0.3377, 0.6072], ["Ga", 0.3365, 0.6658, 0.6059], ["Ga", 0.3393, 0.1735, 0.6043], ["Ga", 0.5081, 0.5117, 0.6103], ["Ga", 0.675, 0.8435, 0.6077], ["Ga", 0.5036, 0.0078, 0.6033], ["Ga", 0.6741, 0.3435, 0.6055], ["Ga", 0.8365, 0.6688, 0.6056], ["Ga", 0.8451, 0.1773, 0.6031], ["N", 0.1728, 0.6697, 0.5903], ["N", 0.3365, 0.0046, 0.5913], ["N", 0.1727, 0.1702, 0.5913], ["N", 0.342, 0.5025, 0.5922], ["N", 0.505, 0.8388, 0.5931], ["N", 0.5063, 0.3428, 0.5928], ["N", 0.6726, 0.6765, 0.5932], ["N", 0.8423, 0.0075, 0.592], ["N", 0.6749, 0.1756, 0.5911], ["N", 0.8367, 0.5043, 0.5906], ["N", 0.0041, 0.8358, 0.5918], ["N", 0.0134, 0.3412, 0.592], ["Ga", 0.1679, 0.6671, 0.5491], ["Ga", 0.3332, 0.0005, 0.5492], ["Ga", 0.1671, 0.1673, 0.5496], ["Ga", 0.3348, 0.4998, 0.5504], ["Ga", 0.5006, 0.8332, 0.5503], ["Ga", 0.5011, 0.336, 0.5504], ["Ga", 0.6666, 0.6675, 0.5508], ["Ga", 0.8343, 1.0, 0.5498], ["Ga", 0.6679, 0.1686, 0.5492], ["Ga", 0.8332, 0.5005, 0.5491], ["Ga", 0.0, 0.8333, 0.5498], ["Ga", 0.0031, 0.3348, 0.5496], ["N", 0.0, 0.5, 0.5358], ["N", 0.1667, 0.8333, 0.5358], ["N", 0.0, 0.0, 0.5358], ["N", 0.1667, 0.3333, 0.5358], ["N", 0.3333, 0.6667, 0.5358], ["N", 0.3333, 0.1667, 0.5358], ["N", 0.5, 0.5, 0.5358], ["N", 0.6667, 0.8333, 0.5358], ["N", 0.5, 0.0, 0.5358], ["N", 0.6667, 0.3333, 0.5358], ["N", 0.8333, 0.6667, 0.5358], ["N", 0.8333, 0.1667, 0.5358], ["Ga", 0.0, 0.5, 0.4936], ["Ga", 0.1667, 0.8333, 0.4936], ["Ga", 0.0, 0.0, 0.4936], ["Ga", 0.1667, 0.3333, 0.4936], ["Ga", 0.3333, 0.6667, 0.4936], ["Ga", 0.3333, 0.1667, 0.4936], ["Ga", 0.5, 0.5, 0.4936], ["Ga", 0.6667, 0.8333, 0.4936], ["Ga", 0.5, 0.0, 0.4936], ["Ga", 0.6667, 0.3333, 0.4936], ["Ga", 0.8333, 0.6667, 0.4936], ["Ga", 0.8333, 0.1667, 0.4936], ["N", 0.1667, 0.6667, 0.4798], ["N", 0.3333, 1.0, 0.4798], ["N", 0.1667, 0.1667, 0.4798], ["N", 0.3333, 0.5, 0.4798], ["N", 0.5, 0.8333, 0.4798], ["N", 0.5, 0.3333, 0.4798], ["N", 0.6667, 0.6667, 0.4798], ["N", 0.8333, 1.0, 0.4798], ["N", 0.6667, 0.1667, 0.4798], ["N", 0.8333, 0.5, 0.4798], ["N", 0.0, 0.8333, 0.4798], ["N", 1.0, 0.3333, 0.4798], ["Ga", 0.1667, 0.6667, 0.4375], ["Ga", 0.3333, 1.0, 0.4375], ["Ga", 0.1667, 0.1667, 0.4375], ["Ga", 0.3333, 0.5, 0.4375], ["Ga", 0.5, 0.8333, 0.4375], ["Ga", 0.5, 0.3333, 0.4375], ["Ga", 0.6667, 0.6667, 0.4375], ["Ga", 0.8333, 1.0, 0.4375], ["Ga", 0.6667, 0.1667, 0.4375], ["Ga", 0.8333, 0.5, 0.4375], ["Ga", 0.0, 0.8333, 0.4375], ["Ga", 1.0, 0.3333, 0.4375], ["N", 0.0, 0.5, 0.4237], ["N", 0.1667, 0.8333, 0.4237], ["N", 0.0, 0.0, 0.4237], ["N", 0.1667, 0.3333, 0.4237], ["N", 0.3333, 0.6667, 0.4237], ["N", 0.3333, 0.1667, 0.4237], ["N", 0.5, 0.5, 0.4237], ["N", 0.6667, 0.8333, 0.4237], ["N", 0.5, 0.0, 0.4237], ["N", 0.6667, 0.3333, 0.4237], ["N", 0.8333, 0.6667, 0.4237], ["N", 0.8333, 0.1667, 0.4237], ["Ga", 0.0, 0.5, 0.3815], ["Ga", 0.1667, 0.8333, 0.3815], ["Ga", 0.0, 0.0, 0.3815], ["Ga", 0.1667, 0.3333, 0.3815], ["Ga", 0.3333, 0.6667, 0.3815], ["Ga", 0.3333, 0.1667, 0.3815], ["Ga", 0.5, 0.5, 0.3815], ["Ga", 0.6667, 0.8333, 0.3815], ["Ga", 0.5, 0.0, 0.3815], ["Ga", 0.6667, 0.3333, 0.3815], ["Ga", 0.8333, 0.6667, 0.3815], ["Ga", 0.8333, 0.1667, 0.3815], ["N", 0.1667, 0.6667, 0.3676], ["N", 0.3333, 1.0, 0.3676], ["N", 0.1667, 0.1667, 0.3676], ["N", 0.3333, 0.5, 0.3676], ["N", 0.5, 0.8333, 0.3676], ["N", 0.5, 0.3333, 0.3676], ["N", 0.6667, 0.6667, 0.3676], ["N", 0.8333, 1.0, 0.3676], ["N", 0.6667, 0.1667, 0.3676], ["N", 0.8333, 0.5, 0.3676], ["N", 0.0, 0.8333, 0.3676], ["N", 1.0, 0.3333, 0.3676], ["H", 0.3333, 1.0, 0.3456], ["H", 0.1667, 0.1667, 0.3456], ["H", 0.3333, 0.5, 0.3456], ["H", 0.5, 0.8333, 0.3456], ["H", 0.6667, 0.6667, 0.3456], ["H", 0.6667, 0.1667, 0.3456], ["H", 0.8333, 0.5, 0.3456], ["H", 0.0, 0.8333, 0.3456], ["H", 1.0, 0.3333, 0.3456], ["Ga", 0.9942, 0.4956, 0.9991], ["Ga", 0.1582, 0.83, 0.0009], ["Ga", 0.9914, 0.9914, 0.0027], ["Ga", 0.1593, 0.3248, 0.0015], ["Ga", 0.3263, 0.6585, 0.9983], ["Ga", 0.3286, 0.1584, 0.0014], ["Ga", 0.4924, 0.4918, 0.0003], ["Ga", 0.6617, 0.8298, 0.9992], ["Ga", 0.4941, 0.9965, 0.9996], ["Ga", 0.6608, 0.3332, 0.0002], ["Ga", 0.8256, 0.6595, 0.0035], ["Ga", 0.8249, 0.1609, 0.9974], ["N", 0.1627, 0.6625, 0.0129], ["N", 0.3277, 0.9927, 0.0145], ["N", 0.161, 0.16, 0.0148], ["N", 0.3268, 0.4945, 0.0137], ["N", 0.4925, 0.8271, 0.0126], ["N", 0.4927, 0.3274, 0.0144], ["N", 0.6573, 0.6609, 0.0138], ["N", 0.8268, 0.9963, 0.0139], ["N", 0.6607, 0.1653, 0.0131], ["N", 0.8298, 0.4943, 0.015], ["N", 0.9926, 0.8271, 0.0159], ["N", 0.9934, 0.3281, 0.0126], ["Ga", 0.1664, 0.666, 0.0554], ["Ga", 0.3331, 0.999, 0.0562], ["Ga", 0.1664, 0.1661, 0.0566], ["Ga", 0.3328, 0.5, 0.0559], ["Ga", 0.4987, 0.8324, 0.0552], ["Ga", 0.4995, 0.3328, 0.0562], ["Ga", 0.665, 0.6664, 0.0561], ["Ga", 0.832, 1.0, 0.0558], ["Ga", 0.6662, 0.1668, 0.0553], ["Ga", 0.8333, 0.4988, 0.0565], ["Ga", 0.9997, 0.8329, 0.0572], ["Ga", 0.9983, 0.3324, 0.0553], ["N", 0.0, 0.5, 0.0699], ["N", 0.1667, 0.8333, 0.0699], ["N", 0.0, 0.0, 0.0699], ["N", 0.1667, 0.3333, 0.0699], ["N", 0.3333, 0.6667, 0.0699], ["N", 0.3333, 0.1667, 0.0699], ["N", 0.5, 0.5, 0.0699], ["N", 0.6667, 0.8333, 0.0699], ["N", 0.5, 0.0, 0.0699], ["N", 0.6667, 0.3333, 0.0699], ["N", 0.8333, 0.6667, 0.0699], ["N", 0.8333, 0.1667, 0.0699], ["Ga", 0.0, 0.5, 0.1121], ["Ga", 0.1667, 0.8333, 0.1121], ["Ga", 0.0, 0.0, 0.1121], ["Ga", 0.1667, 0.3333, 0.1121], ["Ga", 0.3333, 0.6667, 0.1121], ["Ga", 0.3333, 0.1667, 0.1121], ["Ga", 0.5, 0.5, 0.1121], ["Ga", 0.6667, 0.8333, 0.1121], ["Ga", 0.5, 0.0, 0.1121], ["Ga", 0.6667, 0.3333, 0.1121], ["Ga", 0.8333, 0.6667, 0.1121], ["Ga", 0.8333, 0.1667, 0.1121], ["N", 0.1667, 0.6667, 0.126], ["N", 0.3333, 1.0, 0.126], ["N", 0.1667, 0.1667, 0.126], ["N", 0.3333, 0.5, 0.126], ["N", 0.5, 0.8333, 0.126], ["N", 0.5, 0.3333, 0.126], ["N", 0.6667, 0.6667, 0.126], ["N", 0.8333, 1.0, 0.126], ["N", 0.6667, 0.1667, 0.126], ["N", 0.8333, 0.5, 0.126], ["N", 0.0, 0.8333, 0.126], ["N", 1.0, 0.3333, 0.126], ["Ga", 0.1667, 0.6667, 0.1682], ["Ga", 0.3333, 1.0, 0.1682], ["Ga", 0.1667, 0.1667, 0.1682], ["Ga", 0.3333, 0.5, 0.1682], ["Ga", 0.5, 0.8333, 0.1682], ["Ga", 0.5, 0.3333, 0.1682], ["Ga", 0.6667, 0.6667, 0.1682], ["Ga", 0.8333, 1.0, 0.1682], ["Ga", 0.6667, 0.1667, 0.1682], ["Ga", 0.8333, 0.5, 0.1682], ["Ga", 0.0, 0.8333, 0.1682], ["Ga", 1.0, 0.3333, 0.1682], ["N", 0.0, 0.5, 0.182], ["N", 0.1667, 0.8333, 0.182], ["N", 0.0, 0.0, 0.182], ["N", 0.1667, 0.3333, 0.182], ["N", 0.3333, 0.6667, 0.182], ["N", 0.3333, 0.1667, 0.182], ["N", 0.5, 0.5, 0.182], ["N", 0.6667, 0.8333, 0.182], ["N", 0.5, 0.0, 0.182], ["N", 0.6667, 0.3333, 0.182], ["N", 0.8333, 0.6667, 0.182], ["N", 0.8333, 0.1667, 0.182], ["Ga", 0.0, 0.5, 0.2243], ["Ga", 0.1667, 0.8333, 0.2243], ["Ga", 0.0, 0.0, 0.2243], ["Ga", 0.1667, 0.3333, 0.2243], ["Ga", 0.3333, 0.6667, 0.2243], ["Ga", 0.3333, 0.1667, 0.2243], ["Ga", 0.5, 0.5, 0.2243], ["Ga", 0.6667, 0.8333, 0.2243], ["Ga", 0.5, 0.0, 0.2243], ["Ga", 0.6667, 0.3333, 0.2243], ["Ga", 0.8333, 0.6667, 0.2243], ["Ga", 0.8333, 0.1667, 0.2243], ["N", 0.1667, 0.6667, 0.2381], ["N", 0.3333, 1.0, 0.2381], ["N", 0.1667, 0.1667, 0.2381], ["N", 0.3333, 0.5, 0.2381], ["N", 0.5, 0.8333, 0.2381], ["N", 0.5, 0.3333, 0.2381], ["N", 0.6667, 0.6667, 0.2381], ["N", 0.8333, 1.0, 0.2381], ["N", 0.6667, 0.1667, 0.2381], ["N", 0.8333, 0.5, 0.2381], ["N", 0.0, 0.8333, 0.2381], ["N", 1.0, 0.3333, 0.2381], ["H", 0.3333, 1.0, 0.2601], ["H", 0.1667, 0.1667, 0.2601], ["H", 0.3333, 0.5, 0.2601], ["H", 0.5, 0.8333, 0.2601], ["H", 0.6667, 0.6667, 0.2601], ["H", 0.6667, 0.1667, 0.2601], ["H", 0.8333, 0.5, 0.2601], ["H", 0.0, 0.8333, 0.2601], ["H", 1.0, 0.3333, 0.2601], ["O", 0.2109, 0.2901, 0.8061], ["O", 0.6662, 0.3891, 0.962], ["O", 0.5125, 0.9639, 0.739], ["O", 0.7346, 0.1201, 0.7819], ["O", 0.2261, 0.7458, 0.7961], ["O", 0.0401, 0.0028, 0.6449], ["O", 0.5269, 0.433, 0.8128], ["Al", 0.6771, 0.0493, 0.6554], ["Al", 0.3775, 0.43, 0.7994], ["O", 0.8872, 0.2894, 0.7413], ["Al", 0.4645, 0.7941, 0.7197], ["O", 0.6543, 0.8368, 0.9599], ["Al", 0.1562, 0.1381, 0.9501], ["O", 0.9968, 0.6119, 0.7483], ["O", 0.5063, 0.165, 0.6957], ["O", 0.8265, 0.3692, 0.6903], ["Al", 0.8878, 0.2085, 0.857], ["O", 0.0717, 0.1434, 0.7585], ["O", 0.2541, 0.9994, 0.7461], ["Sc", 0.8682, 0.6798, 0.7251], ["Al", 0.2502, 0.0614, 0.8481], ["Al", 0.513, 0.1998, 0.659], ["Al", 0.9349, 0.3545, 0.6634], ["Al", 0.8024, 0.311, 0.7763], ["O", 0.6998, 0.9081, 0.646], ["Sc", 0.2659, 0.9497, 0.7855], ["O", 0.0535, 0.6422, 0.8559], ["Sc", 0.0162, 0.8218, 0.6654], ["O", 0.6735, 0.3105, 0.7498], ["O", 0.7198, 0.3751, 0.801], ["O", 0.5332, 0.0603, 0.6429], ["O", 0.9271, 0.0855, 0.7131], ["O", 0.327, 0.7947, 0.6986], ["O", 0.6938, 0.5525, 0.6959], ["Al", 0.0315, 0.4924, 0.8741], ["Sc", 0.6477, 0.0126, 0.9357], ["Al", 0.6855, 0.2881, 0.8897], ["Sc", 0.1115, 0.3935, 0.8138], ["Al", 0.5573, 0.9967, 0.7758], ["O", 0.3932, 0.6695, 0.746], ["O", 0.8968, 0.0947, 0.881], ["O", 0.6177, 0.5887, 0.9166], ["Sc", 0.0748, 0.0184, 0.7241], ["O", 0.3628, 0.7354, 0.8522], ["O", 0.2854, 0.2199, 0.8611], ["Al", 0.9674, 0.8099, 0.9461], ["Al", 0.2995, 0.2747, 0.8961], ["O", 0.1532, 0.128, 0.9129], ["Al", 0.3386, 0.498, 0.7383], ["O", 0.4606, 0.4694, 0.9603], ["O", 0.2886, 0.6084, 0.9579], ["O", 0.3819, 0.4907, 0.7005], ["O", 0.982, 0.4445, 0.7917], ["Al", 0.8378, 0.5159, 0.9447], ["Sc", 0.1864, 0.6655, 0.6666], ["Al", 0.1925, 0.1331, 0.664], ["O", 0.188, 0.2167, 0.6964], ["O", 0.012, 0.9821, 0.9629], ["O", 0.9631, 0.6719, 0.9195], ["O", 0.3728, 0.0013, 0.851], ["Sc", 0.1573, 0.684, 0.9365], ["O", 0.307, 0.1343, 0.9619], ["O", 0.8583, 0.3373, 0.8783], ["O", 0.6862, 0.0483, 0.6922], ["Sc", 0.0547, 0.097, 0.7987], ["O", 0.7331, 0.6257, 0.7619], ["Al", 0.5427, 0.0988, 0.8359], ["O", 0.3257, 0.554, 0.8085], ["O", 0.7274, 0.4369, 0.912], ["O", 0.846, 0.6592, 0.645], ["Sc", 0.0115, 0.4808, 0.7217], ["O", 0.8306, 0.6612, 0.9639], ["Al", 0.555, 0.5882, 0.6847], ["O", 0.7701, 0.5512, 0.8532], ["O", 0.178, 0.5988, 0.8982], ["Sc", 0.9525, 0.7397, 0.8421], ["Sc", 0.6854, 0.2007, 0.7166], ["Al", 0.655, 0.4122, 0.832], ["O", 0.0708, 0.3812, 0.8545], ["O", 0.5453, 0.8681, 0.8008], ["O", 0.1774, 0.0195, 0.8126], ["O", 0.7985, 0.141, 0.959], ["O", 0.964, 0.8574, 0.7514], ["O", 0.9778, 0.6361, 0.6913], ["Al", 0.0414, 0.6259, 0.7852], ["Sc", 0.7814, 0.9253, 0.6904], ["O", 0.6974, 0.0869, 0.8406], ["Sc", 0.3836, 0.6456, 0.8883], ["O", 0.8401, 0.1972, 0.644], ["O", 0.1861, 0.9875, 0.6887], ["O", 0.9365, 0.1687, 0.8202], ["O", 0.906, 0.8438, 0.698], ["Al", 0.3068, 0.4636, 0.9457], ["O", 0.3528, 0.1734, 0.6451], ["O", 0.6646, 0.356, 0.6467], ["O", 0.3175, 0.4424, 0.9076], ["O", 0.4876, 0.9998, 0.9598], ["O", 0.5501, 0.7946, 0.908], ["O", 0.1152, 0.9138, 0.8663], ["O", 0.0946, 0.4309, 0.6835], ["O", 0.5921, 0.7579, 0.7012], ["O", 0.9817, 0.5085, 0.9593], ["Al", 0.7566, 0.0178, 0.8107], ["O", 0.1732, 0.3026, 0.9611], ["O", 0.2872, 0.8729, 0.9128], ["O", 0.1511, 0.408, 0.7368], ["O", 0.8368, 0.911, 0.8], ["O", 0.1256, 0.8179, 0.9617], ["O", 0.5944, 0.1312, 0.9095], ["O", 0.5983, 0.2629, 0.8548], ["Al", 0.6643, 0.7578, 0.9284], ["Sc", 0.9705, 0.9774, 0.888], ["Sc", 0.3421, 0.9807, 0.7107], ["Al", 0.8537, 0.7799, 0.7804], ["Al", 0.2258, 0.3785, 0.681], ["Sc", 0.6049, 0.4262, 0.7703], ["O", 0.8507, 0.8338, 0.9205], ["O", 0.4425, 0.2763, 0.9144], ["Al", 0.011, 0.2293, 0.7367], ["Sc", 0.7897, 0.6394, 0.8927], ["O", 0.4168, 0.4297, 0.7621], ["O", 0.1938, 0.301, 0.6459], ["Sc", 0.4032, 0.0693, 0.9297], ["O", 0.9825, 0.5012, 0.6425], ["O", 0.4711, 0.0638, 0.798], ["O", 0.9568, 0.7176, 0.7996], ["O", 0.5257, 0.5444, 0.6485], ["Al", 0.797, 0.5134, 0.67], ["Al", 0.3747, 0.731, 0.813], ["O", 0.1693, 0.8088, 0.6435], ["Al", 0.5631, 0.4226, 0.9348], ["O", 0.8455, 0.8034, 0.8654], ["O", 0.3074, 0.6332, 0.644], ["Sc", 0.238, 0.8127, 0.872]]}, "definitions": "The barrier for holes is the channel's valence edge less the insulator's, and that for electrons is the insulator's conduction edge less the channel's. By our own rule, the glass's valence edge passes over one filled level for every 20 anions, which in oxides usually puts it 0.2 to 0.7 eV under the highest, and with nitrogen can put it further. Its conduction edge passes over up to as many empty levels that are spread over fewer than ten atoms.", "run_times": ["r²SCAN and HSE06 on the channel's crystal (4 atoms): 11 s on 16 vCPUs (Intel Xeon).", "melt, quench and vibrations of the glass with PET-MAD, 6 runs (120 atoms): 1,468 to 2,858 s each on 4 vCPUs (AMD EPYC, Intel Xeon).", "r²SCAN relaxation of the glass in the DFT code, 6 runs (120 atoms): 139 to 681 s each on 16 vCPUs (AMD EPYC).", "levels of the glass in the DFT code, once with HSE06 and twice with dielectric-dependent PBE0, 6 runs (120 atoms): 236 to 462 s each on 16 vCPUs (AMD EPYC, Intel Xeon).", "melt and quench of the insulator on the channel with PET-MAD, 10 runs (302 atoms): 946 to 1,698 s each on 16 vCPUs (AMD EPYC, Intel Xeon).", "r²SCAN relaxation of the stack in the DFT code, 10 runs (392 atoms): 336 to 787 s each on 16 vCPUs (AMD EPYC, Intel Xeon)."]}